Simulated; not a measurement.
{"material": "Zr5AgSb3", "space_group": "P6_3/mcm (193)", "method": "Plane-wave PAW DFT in our DFT code, on a perfect, fully ordered crystal, which may really be disordered, or stable only at another pressure or temperature. The main method, r²SCAN, relaxed it at 0 K within its space group, and searched its primitive cell for a lower electronic or magnetic state. Its Fermi surface is in r²SCAN, PBEsol, LAK (the meta-GGA of Lebeda, Aschebrock and Kümmel), HSE06 and r²SCAN with spin–orbit coupling, all from that structure and any moments, with no further search. Spin–orbit coupling is left out unless it's named. The interpolated bands were cut into sheets at a row of energies, for a thermal mean at 295 K, and Chambers's formula was summed over the electrons' semiclassical orbits on them, without magnetic breakdown. Except in any section on phonons, the scattering isn't calculated. Every state is assumed to have either the same mean free path λ or the same relaxation time, whose size then cancels from the weak-field Hall coefficient. In r²SCAN, PBEsol, LAK, HSE06 and r²SCAN with spin–orbit coupling the sheets are the program's coarser ones, since the run with the usual ones failed. The Hall tensors for assumed scattering in r²SCAN, PBEsol, LAK, HSE06 and r²SCAN with spin–orbit coupling, at 295 K, and any bands' parts of them, come instead from further runs, in which our own code summed the weak-field limit of Chambers's formula over the sheets' triangles, with no orbits. Those sheets were cut at the usual accuracy, though in PBEsol, LAK, HSE06 and r²SCAN with spin–orbit coupling without the program's optional refinement.", "definitions": "The Hall tensor R is that of E = (R B) × J, and is negative for electrons. Its mean is a third of its trace. The Hall density is 1/|eR|, from that mean, and counts the carriers only for a single round pocket. ρλ is the resistivity times an equal path, and its mean is that of the mean conductivity. The Hall mobility is the size of the mean R over the mean resistivity, so in an anisotropic metal it mixes directions. It's left out where the anisotropy is extreme, or puts it above the mobility for every choice of axes. The ballistic conductance is per area of the named plane. x lies along a, y in the plane of a and b, and z at right angles to both.", "tests": "Our tests, as shares of a Hall tensor's largest component (or of 0.5e-10 m³/C, if that is more), for assumed scattering: in the main method, finer meshes and sheets moved about 4,000 metals' tensors at 0 K by a median 0.3%, about one in 100 by over 10%, and the worst by 56%. Our own sum over the triangles stands in for the orbits where the usual sheets failed, where ρλ differs over tenfold between directions, or where the tensors at 0 and 295 K lie very far apart. In PBEsol, VASP with BoltzTraP2 repeated 131 cells of up to 8 atoms within a median 2.5% for equal paths and 5% for equal times, though a tenth were over about 20% off, and the worst 73%. The finer settings moved the mean transverse magnetoresistance at 100 T nm by a median 0.3% of itself and up to 20%, where it's over 0.001%. HSE06's k-mesh is twice as coarse as the others', and neither it nor the phonons' meshes were tested.", "lab_check": "Our Hall coefficients missed their lab check, which was fixed beforehand for equal paths. In 15 nonmagnetic compounds at room temperature, two of them silicides and none an aluminide, the main method's differed from the measured ones by a median 59%, with one sign wrong, and 5 of 14 elements' signs were wrong too. For equal times the compounds' differed by 57%, with no sign wrong. With the phonons' own scattering they differed by 39%, with no sign wrong, in the 14 that gave a value. Most of the measurements are of films or were read off figures, and three doubtful ones were left out. Other studies of three of our worst misses, which we looked for only afterwards, differ from those used by up to tenfold and lie nearer to ours, so these figures may overstate our errors up to twofold.", "series": ["Crystals in P6_3/mcm with 6 Sb, 4+6 Zr and 2 X in the primitive cell: Hall coefficients", "Crystals in P6_3/mcm with 2 Ag, 4+6 Zr and 6 X in the primitive cell: Hall coefficients"], "doubts": ["Some of these results are doubtful; see the notes after them."], "with_the_phonons'_scattering": "Its phonons weren't calculated, so its stability is unchecked too.", "Hall_coefficient_at_295_K_for_assumed_scattering_1e-10_m3_C": {"r²SCAN": {"equal_mean_free_paths": {"field along a": -2.7, "field along c": -28.2, "mean": -11.2}, "equal_relaxation_times": {"field along a": -2.52, "field along c": -26.2, "mean": -10.4}}, "PBEsol": {"equal_mean_free_paths": {"field along a": -3.14, "field along c": -22.8, "mean": -9.69}, "equal_relaxation_times": {"field along a": -3.58, "field along c": -22.7, "mean": -9.96}}, "LAK": {"equal_mean_free_paths": {"field along a": -0.538, "field along c": -29.4, "mean": -10.2}, "equal_relaxation_times": {"field along a": -0.931, "field along c": -28.8, "mean": -10.2}}, "HSE06": {"equal_mean_free_paths": {"field along a": -0.615, "field along c": -33.9, "mean": -11.7}, "equal_relaxation_times": {"field along a": -0.605, "field along c": -29.8, "mean": -10.3}}, "r²SCAN with spin–orbit coupling": {"equal_mean_free_paths": {"field along a": -2.8, "field along c": -28.1, "mean": -11.2}, "equal_relaxation_times": {"field along a": -2.7, "field along c": -25.7, "mean": -10.4}}}, "its_mean_for_equal_paths": {"sign": "All 5 methods with a value have it negative, though they share that assumption.", "range_across_methods_1e-10_m3_C": 2.01, "as_percent_of_their_mean_size": 19.0}, "from_that_mean": {"r²SCAN": {"sign": "as of electrons", "Hall_density_1e22_per_cm3": 0.557, "Hall_density_per_atom": 0.119, "Hall_mobility_for_each_nm_of_path_cm2_V_s": 4.34}, "PBEsol": {"sign": "as of electrons", "Hall_density_1e22_per_cm3": 0.644, "Hall_density_per_atom": 0.138, "Hall_mobility_for_each_nm_of_path_cm2_V_s": 3.91}, "LAK": {"sign": "as of electrons", "Hall_density_1e22_per_cm3": 0.614, "Hall_density_per_atom": 0.132, "Hall_mobility_for_each_nm_of_path_cm2_V_s": 3.9}, "HSE06": {"sign": "as of electrons", "Hall_density_1e22_per_cm3": 0.533, "Hall_density_per_atom": 0.114, "Hall_mobility_for_each_nm_of_path_cm2_V_s": 4.35}, "r²SCAN with spin–orbit coupling": {"sign": "as of electrons", "Hall_density_1e22_per_cm3": 0.556, "Hall_density_per_atom": 0.119, "Hall_mobility_for_each_nm_of_path_cm2_V_s": 4.26}}, "by_band_in_r²SCAN_for_equal_paths": {"about": "The bands near the Fermi level, upwards in energy, but for those with next to no part. Two that a screw axis sticks together on a face of the zone count as one.", "bands": [{"percent_of_the_conductivity": 0.5, "part_of_the_mean_Hall_coefficient_1e-10_m3_C": 0.282}, {"percent_of_the_conductivity": 45.6, "part_of_the_mean_Hall_coefficient_1e-10_m3_C": 6.09}, {"percent_of_the_conductivity": 53.9, "part_of_the_mean_Hall_coefficient_1e-10_m3_C": -17.6}]}, "magnetoresistance": {"about": "The rise of the resistivity in a field, in % and to no finer than 0.001, for equal paths. It depends only on the field times the path. A mean is over fields and currents along x, y and z. These values have no lab check.", "transverse_mean": {"r²SCAN": {"100 T nm": 3.2, "1000 T nm": 66.0}, "PBEsol": {"100 T nm": 3.3, "1000 T nm": 70.0}, "LAK": {"100 T nm": 3.4, "1000 T nm": 69.0}, "HSE06": {"100 T nm": 3.3, "1000 T nm": 62.0}, "r²SCAN with spin–orbit coupling": {"100 T nm": 3.3, "1000 T nm": 66.0}}, "longitudinal_mean": {"r²SCAN": {"100 T nm": 1.4, "1000 T nm": 22.0}, "PBEsol": {"100 T nm": 1.4, "1000 T nm": 23.0}, "LAK": {"100 T nm": 1.4, "1000 T nm": 21.0}, "HSE06": {"100 T nm": 1.4, "1000 T nm": 21.0}, "r²SCAN with spin–orbit coupling": {"100 T nm": 1.3, "1000 T nm": 20.0}}, "in_r²SCAN_at_100_T_nm": {"field along x": {"current along x": 1.8, "current along y": 4.3, "current along z": 2.5}, "field along y": {"current along x": 4.3, "current along y": 1.9, "current along z": 2.5}, "field along z": {"current along x": 2.8, "current along y": 2.8, "current along z": 0.39}}}, "Fermi_surface": {"r²SCAN": {"rho_lambda_1e-16_ohm_m2": {"along a": 40.0, "along c": 15.1, "mean": 25.8}, "mean_speed_1e5_m_s": 3.85, "ballistic_conductance_1e15_S_m2": {"(0001)": 0.397, "(10-10)": 0.211, "(11-20)": 0.213, "(10-11)": 0.35}}, "PBEsol": {"rho_lambda_1e-16_ohm_m2": {"along a": 38.6, "along c": 14.5, "mean": 24.8}, "mean_speed_1e5_m_s": 3.53, "ballistic_conductance_1e15_S_m2": {"(0001)": 0.415, "(10-10)": 0.22, "(11-20)": 0.222, "(10-11)": 0.365}}, "LAK": {"rho_lambda_1e-16_ohm_m2": {"along a": 39.4, "along c": 15.5, "mean": 26.1}, "mean_speed_1e5_m_s": 3.85, "ballistic_conductance_1e15_S_m2": {"(0001)": 0.389, "(10-10)": 0.213, "(11-20)": 0.215, "(10-11)": 0.345}}, "HSE06": {"rho_lambda_1e-16_ohm_m2": {"along a": 41.6, "along c": 15.8, "mean": 26.9}, "mean_speed_1e5_m_s": 4.54, "ballistic_conductance_1e15_S_m2": {"(0001)": 0.383, "(10-10)": 0.203, "(11-20)": 0.205, "(10-11)": 0.335}}, "r²SCAN with spin–orbit coupling": {"rho_lambda_1e-16_ohm_m2": {"along a": 40.9, "along c": 15.4, "mean": 26.4}, "mean_speed_1e5_m_s": 3.79, "ballistic_conductance_1e15_S_m2": {"(0001)": 0.39, "(10-10)": 0.206, "(11-20)": 0.208, "(10-11)": 0.344}}}, "at_0_K": {"Hall_coefficient_1e-10_m3_C": {"r²SCAN": {"equal_mean_free_paths": {"field along a": -6.59, "field along c": -32.8, "mean": -15.3}, "equal_relaxation_times": {"field along a": -4.19, "field along c": -27.8, "mean": -12.1}}}, "largest_change_of_a_component_with_finer_meshes_and_sheets_in_r²SCAN": {"equal_mean_free_paths": {"1e-10_m3_C": 0.014, "percent_of_the_largest_component": 0.0}, "equal_relaxation_times": {"1e-10_m3_C": 0.013, "percent_of_the_largest_component": 0.0}}}, "copper_calculated_likewise": {"Hall_coefficient_at_295_K_1e-10_m3_C": {"with_the_phonons'_scattering": {"r²SCAN": -0.399, "PBEsol": -0.389, "RPBE": -0.477}, "equal_mean_free_paths": {"r²SCAN": -0.357, "PBEsol": -0.358, "LAK": -0.35, "HSE06": -0.375}, "equal_relaxation_times": {"r²SCAN": -0.452, "PBEsol": -0.453, "LAK": -0.444, "HSE06": -0.472}}, "transverse_magnetoresistance_at_100_T_nm_percent": {"r²SCAN": 0.027, "PBEsol": 0.027, "LAK": 0.027, "HSE06": 0.028}}, "structure_in_r²SCAN": {"conventional_cell": {"lengths_A": [8.7081, 8.7081, 5.8803], "angles_deg": [90.0, 90.0, 120.0]}, "primitive_vectors_A": [[8.7081, 0.0, 0.0], [-4.3541, 7.5415, 0.0], [0.0, 0.0, 5.8803]], "fractional_sites": [["Zr", 0.3333, 0.6667, 0.0], ["Zr", 0.6667, 0.3333, 0.5], ["Zr", 0.6667, 0.3333, 0.0], ["Zr", 0.3333, 0.6667, 0.5], ["Zr", 0.2791, 0.0, 0.25], ["Zr", 0.0, 0.2791, 0.25], ["Zr", 0.7209, 0.7209, 0.25], ["Zr", 0.7209, 0.0, 0.75], ["Zr", 0.0, 0.7209, 0.75], ["Zr", 0.2791, 0.2791, 0.75], ["Ag", 0.0, 0.0, 0.0], ["Ag", 0.0, 0.0, 0.5], ["Sb", 0.6203, 0.0, 0.25], ["Sb", 0.0, 0.6203, 0.25], ["Sb", 0.3797, 0.3797, 0.25], ["Sb", 0.3797, 0.0, 0.75], ["Sb", 0.0, 0.3797, 0.75], ["Sb", 0.6203, 0.6203, 0.75]]}, "notes_on_the_results": {"doubts": ["In HSE06 the program warned of a possible lower state, with a gap or unpaired spins, though true metals can get that warning too. None was searched for.", "In r²SCAN its ρλ differs 2.6-fold between directions, so a polycrystal's Hall coefficient can lie far from this mean."]}, "run_times": ["r²SCAN relaxation of the crystal, with a search for lower electronic states, in our DFT code (18 atoms): 270 s on 32 vCPUs (Intel Xeon).", "r²SCAN Fermi sheets at 295 K, with their orbits in a magnetic field, in our DFT code, in which at least one calculation stopped for want of memory: 227 s on 16 vCPUs (Intel Xeon).", "r²SCAN Fermi sheets at 295 K, with their orbits in a magnetic field, in our DFT code (18 atoms): 121 s on 16 vCPUs (Intel Xeon).", "r²SCAN Fermi sheets at 0 K, with their orbits in a magnetic field, in our DFT code, 2 runs (18 atoms): 35 to 72 s each on 16 vCPUs (AMD EPYC).", "PBEsol Fermi sheets at 295 K, with their orbits in a magnetic field, in our DFT code, in which at least one calculation stopped for want of memory: 93 s on 16 vCPUs (Intel Xeon).", "PBEsol Fermi sheets at 295 K, with their orbits in a magnetic field, in our DFT code (18 atoms): 110 s on 16 vCPUs (AMD EPYC).", "LAK Fermi sheets at 295 K, with their orbits in a magnetic field, in our DFT code, in which at least one calculation stopped for want of memory: 112 s on 16 vCPUs (Intel Xeon).", "LAK Fermi sheets at 295 K, with their orbits in a magnetic field, in our DFT code (18 atoms): 135 s on 16 vCPUs (Intel Xeon).", "HSE06 Fermi sheets at 295 K, with their orbits in a magnetic field, in our DFT code, in which at least one calculation stopped for want of memory: 174 s on 16 vCPUs (Intel Xeon).", "HSE06 Fermi sheets at 295 K, with their orbits in a magnetic field, in our DFT code (18 atoms): 123 s on 16 vCPUs (Intel Xeon).", "r²SCAN with spin–orbit coupling Fermi sheets at 295 K, with their orbits in a magnetic field, in our DFT code, in which at least one calculation stopped for want of memory: 295 s on 16 vCPUs (AMD EPYC).", "r²SCAN with spin–orbit coupling Fermi sheets at 295 K, with their orbits in a magnetic field, in our DFT code (18 atoms): 174 s on 16 vCPUs (Intel Xeon).", "r²SCAN Fermi sheets at 295 K, for the sum over their triangles, in our DFT code (18 atoms): 280 s on 16 vCPUs (AMD EPYC).", "PBEsol Fermi sheets at 295 K, for the sum over their triangles, in our DFT code (18 atoms): 91 s on 16 vCPUs (AMD EPYC).", "LAK Fermi sheets at 295 K, for the sum over their triangles, in our DFT code (18 atoms): 102 s on 16 vCPUs (AMD EPYC).", "HSE06 Fermi sheets at 295 K, for the sum over their triangles, in our DFT code (18 atoms): 221 s on 16 vCPUs (AMD EPYC).", "r²SCAN with spin–orbit coupling Fermi sheets at 295 K, for the sum over their triangles, in our DFT code, in which at least one calculation stopped for want of memory: 246 s on 16 vCPUs (AMD EPYC).", "r²SCAN with spin–orbit coupling Fermi sheets at 295 K, for the sum over their triangles, in our DFT code (18 atoms): 273 s on 32 vCPUs (Intel Xeon)."]}